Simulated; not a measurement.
{"formula": "RbSb2O4(PO4)", "space_group": "C2/c", "property": "relaxed structure and formation energy", "method": {"name": "r²SCAN", "program": "dft", "known_error": "On oxides and halides in our tests, it missed measured formation enthalpies by 0.07 eV per atom and volumes by 1% on average. Its competing phases and elements may have used any of our builds. Put on one zero, their energies agreed within 0.13 meV per atom in nine of ten, but about one magnetic run in fifty ended in another state."}, "notes": ["A learned potential took the relaxation's first steps, and DFT finished it. No distortion of lower symmetry was looked for, except any that an order of spins or orbitals brings, so the crystal may be unstable against one.", "The values with spin–orbit coupling rest on a further run, with no atom moved. All the others leave it out.", "The hull is built from a list of measured and predicted phases of these elements, in the same method. Most of those were relaxed by a learned potential and then loosely by DFT, which in a few left the potential's cell as it was.", "A label such as Sb1 counts that element's sites, in the structure's order.", "The formation energy is relative to bcc Rb, rhombohedral Sb, black P (measured enthalpies usually start from red P or else from white P, which lies higher) and O₂ molecules.", "The gap in r²SCAN is typically 20 to 30% too narrow, by our tests."], "values": {"formation_energy_eV_per_atom": -1.931, "energy_above_hull_meV_per_atom": 0, "cohesive_energy_eV_per_atom": 4.59, "band_gap_eV": 3.21, "gap_is_direct": false, "least_direct_gap_eV": 3.28, "density_g_per_cm3": 4.83, "volume_Å3_per_atom": 13.99, "magnetic_order": "none", "formation_energy_with_spin_orbit_eV_per_atom": -1.924, "band_gap_with_spin_orbit_eV": 3.21, "least_direct_gap_with_spin_orbit_eV": 3.28, "dimensions_of_bonding": 3, "is_polar": false, "nearest_neighbours_Å": {"P–O": 1.52, "Sb–O": 1.93, "Rb–O": 2.86}, "neighbours": {"Rb": "10 O at 2.86 to 3.40 Å [1 more O at 3.58 Å]", "Sb1 and Sb2": "6 O at 1.93 to 2.08 Å [SbO₆ octahedron, angles 81 to 104°]", "P": "4 O (1 at 1.52 and 3 at 1.54 Å)", "O1, O2, O3 and O7": "1 P at 1.52 to 1.54 Å, 1 Sb at 2.01 to 2.08 Å (P–O–Sb 127 to 156°) and 1 Rb at 3.05 to 3.40 Å", "O4 and O6": "2 Sb at 1.93 to 1.95 Å (131 to 132° apart) and 1 Rb at 2.86 to 2.87 Å", "O5": "2 Sb at 1.97 and 2.00 Å (99° apart) and 2 Rb at 2.96 and 3.24 Å", "O8": "2 Sb at 1.95 and 1.96 Å (132° apart) and 2 Rb at 3.05 and 3.23 Å"}, "shortest_distances_of_other_pairs_Å": {"Sb–Sb": 3.02, "Rb–Rb": 3.9, "Rb–Sb": 3.96}, "lowest_mixture_of_other_formulas": [{"formula": "RbSb(PO4)2", "space_group": "P-3", "share_of_atoms": 0.5, "formation_energy_eV_per_atom": -2.181, "structure_is_from": "OQMD"}, {"formula": "RbSb5O13", "space_group": "Cmcm", "share_of_atoms": 0.264, "formation_energy_eV_per_atom": -1.56, "structure_is_by_analogy": true}, {"formula": "Rb2Sb4O11", "space_group": "C2/m", "share_of_atoms": 0.236, "formation_energy_eV_per_atom": -1.681, "structure_is_from": "the Materials Project"}], "energy_above_that_mixture_meV_per_atom": -32}, "structure": {"cell": {"a": 12.537, "b": 7.14, "c": 15.101, "beta": 96.63}, "sites": [["Rb", "8f", 0.0314, 0.1187, 0.3895], ["Sb", "8f", 0.1772, 0.3697, 0.9368], ["Sb", "8f", 0.249, 0.3704, 0.2538], ["P", "8f", 0.0997, 0.3903, 0.6069], ["O", "8f", 0.0164, 0.3722, 0.9349], ["O", "8f", 0.1127, 0.447, 0.1742], ["O", "8f", 0.1274, 0.2022, 0.6537], ["O", "8f", 0.1636, 0.1849, 0.841], ["O", "8f", 0.1683, 0.1653, 0.026], ["O", "8f", 0.1705, 0.4209, 0.3557], ["O", "8f", 0.1712, 0.4224, 0.5322], ["O", "8f", 0.1862, 0.1197, 0.248]], "relaxed_in": "r²SCAN", "before_relaxation": {"source": "a calculated one from the Materials Cloud three-dimensional crystals database, as copied in the data set Massive Atomic Diversity", "space_group": "C2/c", "cell": {"a": 12.562, "b": 7.162, "c": 15.151, "beta": 96.5}, "sites": [["Rb", "8f", 0.0301, 0.1197, 0.3884], ["Sb", "8f", 0.1773, 0.3689, 0.9364], ["Sb", "8f", 0.2486, 0.3719, 0.2534], ["P", "8f", 0.1003, 0.3885, 0.606], ["O", "8f", 0.0159, 0.3686, 0.9373], ["O", "8f", 0.1114, 0.4478, 0.1735], ["O", "8f", 0.1277, 0.1992, 0.6529], ["O", "8f", 0.1614, 0.1813, 0.8409], ["O", "8f", 0.1673, 0.1652, 0.0268], ["O", "8f", 0.1674, 0.4201, 0.355], ["O", "8f", 0.1731, 0.4202, 0.5314], ["O", "8f", 0.1841, 0.121, 0.2469]]}}, "notes_on_the_results": {"notes": ["Through its 6 O, Sb1 shares an edge with 1 Sb, and corners with 2 Sb (Sb–O–Sb 131 to 132°) and 2 P. Through its 6 O, Sb2 shares corners with 4 Sb (Sb–O–Sb 131 to 132°) and 2 P. Through its 4 O, P shares corners with 4 Sb. That count leaves out Rb.", "No other structure of this formula was found to lie lower.", "No moments survive from a start with parallel spins.", "The band gap is indirect, from the zone-boundary point k = (0.5, 0.5, 0) to Γ. The least direct gap lies at Γ. Here k is in the reciprocal axes of the conventional cell."]}, "run_times": {"relaxation_and_ground_state": ["The learned potential PET-MAD, first guess at the structure, which DFT may not use (48 atoms): 15 s on 4 vCPUs (AMD EPYC).", "r²SCAN single point, 3 runs (48 atoms): from 8 s (15 k-points) to 19 s (16 k-points, spin-polarised) on 16 vCPUs (AMD EPYC), summing to 45 s.", "r²SCAN relaxation (48 atoms, 16 k-points, 6 steps): 18 s on 16 vCPUs (AMD EPYC).", "r²SCAN single point with band energies, 2 runs (48 atoms, 16 k-points): 13 s (bands at 13 k-points) and 33 s (bands at 53 k-points) on 16 vCPUs (AMD EPYC).", "r²SCAN+SOC single point with band energies (48 atoms, 15 k-points, bands at 11 k-points): 40 s on 16 vCPUs (AMD EPYC).", "Together these used 41 vCPU-minutes."]}}